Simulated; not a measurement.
{"title": "AsH₃(g) + H* → AsH₂* + H₂(g), at a surface Si atom that is rebonded to a step on H-covered Si(001)-2×1 with rebonded SB steps", "sort": "exchange with a surface group", "process": "epitaxy on Si from the vapour, or its doping, pretreatment or contamination", "equation": "AsH₃(g) + H* → AsH₂* + H₂(g)", "surface": "H-covered Si(001)-2×1 with rebonded SB steps: a strip of the top layer, three dimers long, that repeats every eight surface spacings. The steps cross its dimer rows, and the lower terrace's first atoms are bonded to their edges. Each dangling bond bears H. The site is a surface Si atom that is rebonded to a step. In the equation, * marks a group on the surface.", "molecules": ["arsine"], "series": [{"series": "exchange with a surface group, as the face changes (reaction: AsH₃(g) + H* → AsH₂* + H₂(g); crystal: Si; cover of the other sites: H)", "what_changes": "the face", "here": "(001)-2×1 with rebonded SB steps, at a surface Si atom that is rebonded to a step"}, {"series": "exchange with a surface group, as the reaction changes (crystal: Si; face: (001)-2×1 with rebonded SB steps; cover of the other sites: H; at a surface Si atom that is rebonded to a step)", "what_changes": "the reaction", "here": "AsH₃(g) + H* → AsH₂* + H₂(g)"}], "method": {"slab": "The slab has 7 atomic layers, and was built at the bulk's r²SCAN+rVV10 lattice constants. Its lowest two layers are held, as is the underside's ending of H. The top's reconstruction and cover were chosen, and weren't tested against others. For this record DFT relaxed all but the 128 held atoms of the slab's 296 (Si₂₀₄H₉₂), in a periodic cell of 15.37 by 30.75 Å at 90° (4.73 nm²) that is 25 Å high.", "dft": "Plane-wave PAW DFT in our DFT code, with a cutoff of 510 eV (around which the plane waves fade out), the single k-point (0.25, 0.25), Gaussian smearing of 0.02 eV and a dipole correction. Each gas is one molecule in a box, at the same cutoff. Structures were converged on r²SCAN+rVV10's own forces, to 0.03 eV/Å unless a doubt says otherwise, by our optimiser, in which a learned potential only chooses the next point. Each energy is then a single point with a search for lower electronic states, magnetic ones included. The values in HSE06-D3(BJ), rev-vdW-DF2, RPBE and ωB97M-V are such single points on r²SCAN+rVV10's structures, and not those methods' own minima or saddles. RPBE has no dispersion term, so can put a state that dispersion binds, as it does a large adsorbed molecule, far too high.", "search": "Paths were searched with the potential PET-MAD (PET-MAD-S 1.6, learned from r²SCAN without spin), with D3(BJ) added. From 1 choice of reacting atoms it relaxed 112 poses with the bonds half made, tried to climb from 19 of them to saddles, and drove the bonds from 10 other starts, and found 10 paths, repeats included. 3 of the lowest paths were then tried in DFT. The record gives one that runs downhill from the gas if there is one, and otherwise the lowest, preferring those without side reactions. Each saddle has a negative curvature in DFT, and was followed down on both sides. A lower path, or another reaction altogether, may exist. Any barrier between the gas and the path's start wasn't searched for in DFT.", "clusters": "A value “on a cluster” is the slab's in ωB97M-V, plus the named method's less ωB97M-V's on H13AsSi4, which is cut from each structure around the reacting atoms, with H on its 9 cut bonds. A gas is its own cluster. Those runs are our DFT code's, all-electron and scalar-relativistic, with the functionals in x2c-TZVPPall with added diffuse functions, and with no counterpoise correction. CCSD(T) is on restricted Hartree–Fock orbitals, with a frozen core and frozen natural orbitals, in x2c-TZVPPall, and MP2 adds the step to x2c-QZVPPall with diffuse functions, without extrapolating. Whatever the cluster leaves out, such as most of a molecule's binding by dispersion, stays the hybrid's. As a test of the cut, the change from r²SCAN+rVV10 to ωB97M-V in the barrier differs by 0.06 eV between cluster and slab, or 3% of that value.", "zero_point_terms": "They are harmonic, from the vibrations of 9 atoms at and around the reacting bonds, with all the others held. Each is for r²SCAN+rVV10's own states, and needn't suit a method whose value is between others.", "warnings": "The optimiser's points go through the program's interface for dynamics, which can warn of a trajectory's energy whenever the search jumps to an unrelated structure. A real change of electronic state at a given structure shows against its single point, and is then listed as a doubt."}, "known_errors": ["This sort of step hasn't been checked against measurements. Where 17 of our saddles' energies from the gas were set against experiments, mostly for small molecules on silicon and metals, r²SCAN+rVV10 was off by 0.38 eV on average (70% of their mean size), and too low in 16. On the same structures the error was 0.30 eV (55%) in rev-vdW-DF2, 0.28 eV (51%) in RPBE.", "In 94 random steps of this kind, a second search with two to four times the tries found a path more than 0.1 eV lower, or one with no barrier, in 6, where barriers averaged 1.0 eV. Six slower ones hadn't ended, and neither search can find a mechanism that wasn't among its routes.", "On our structures, mostly of non-metals, VASP's single points repeated 133 of r²SCAN+rVV10's barriers to 0.008 eV on average (1% of their mean size), and 159 reaction energies to 0.012 eV (1%). A finer k-mesh moved such values by under 0.01 eV on average (under 1%), and by 0.17 eV at most.", "Energies are electronic ones, extrapolated to no smearing, with no zero-point, thermal or entropy terms and no spin–orbit coupling. They hold for this slab and coverage, and the slab's size wasn't varied for this case."], "doubts": ["Some of these results are doubtful; see the notes after them."], "reacting_bonds": {"site_and_mechanism": "the two bonds swap partners", "bonds_to_form": ["As297–Si23", "H298–H295"], "bonds_to_break": ["As297–H298", "Si23–H295"]}, "outcome": "One saddle was found on the path.", "values": [{"quantity": "barrier", "definition": "The energy of the saddle less that of the path's start.", "eV": {"r²SCAN+rVV10": 2.1, "CCSD(T) on a cluster": 2.5, "HSE06-D3(BJ)": 2.17, "rev-vdW-DF2": 1.94, "RPBE": 1.96, "ωB97M-V": 2.55}, "agreement": "The slab's 4 methods with dispersion span 0.61 eV, or 29% of r²SCAN+rVV10's value.", "zero_point_term_to_add_eV": {"r²SCAN+rVV10": -0.08}}, {"quantity": "saddle's energy from the gas", "definition": "The energy of the saddle less that of the reactants apart. It's negative where the saddle lies below the gas's level.", "eV": {"r²SCAN+rVV10": 1.85, "CCSD(T) on a cluster": 2.19, "HSE06-D3(BJ)": 1.8, "rev-vdW-DF2": 1.7, "RPBE": 2.1, "ωB97M-V": 2.22}, "agreement": "The slab's 4 methods with dispersion agree on the sign, and span 0.52 eV, or 28% of r²SCAN+rVV10's value. RPBE, without dispersion, has the same sign as r²SCAN+rVV10.", "zero_point_term_to_add_eV": {"r²SCAN+rVV10": -0.05}}, {"quantity": "reverse barrier", "definition": "The energy of the saddle less that of the path's end.", "eV": {"r²SCAN+rVV10": 2.28, "CCSD(T) on a cluster": 2.63, "HSE06-D3(BJ)": 2.37, "rev-vdW-DF2": 2.18, "RPBE": 2.22, "ωB97M-V": 2.64}, "agreement": "The slab's 4 methods with dispersion span 0.46 eV, or 20% of r²SCAN+rVV10's value.", "zero_point_term_to_add_eV": {"r²SCAN+rVV10": 0.01}}, {"quantity": "largest rise", "definition": "Each method's own largest rise from one state to a later one, between the reactants and the products, among the states that it calculated. In r²SCAN+rVV10 it's from the path's start to the saddle.", "eV": {"r²SCAN+rVV10": 2.1, "CCSD(T) on a cluster": 2.5, "HSE06-D3(BJ)": 2.17, "rev-vdW-DF2": 1.94, "RPBE": 2.1, "ωB97M-V": 2.55}, "agreement": "The slab's 4 methods with dispersion span 0.61 eV, or 29% of r²SCAN+rVV10's value.", "zero_point_term_to_add_eV": {"r²SCAN+rVV10": -0.08}}, {"quantity": "adsorption energy", "definition": "The energy of the path's start less that of the reactants apart. It's negative where the gas binds, before it reacts. Only places near the reacting sites were searched.", "eV": {"r²SCAN+rVV10": -0.25, "CCSD(T) on a cluster": -0.31, "HSE06-D3(BJ)": -0.37, "rev-vdW-DF2": -0.24, "RPBE": 0.14, "ωB97M-V": -0.33}, "agreement": "The slab's 4 methods with dispersion agree on the sign, and span 0.13 eV, or 52% of r²SCAN+rVV10's value. RPBE, without dispersion, has the opposite sign to r²SCAN+rVV10.", "zero_point_term_to_add_eV": {"r²SCAN+rVV10": 0.03}}, {"quantity": "reaction energy", "definition": "The energy of the products apart less that of the reactants apart. It's negative where the step releases energy. The surface after was relaxed from this path's end, and may not be in its lowest form.", "eV": {"r²SCAN+rVV10": -0.4, "CCSD(T) on a cluster": -0.38, "HSE06-D3(BJ)": -0.5, "rev-vdW-DF2": -0.43, "RPBE": -0.18, "ωB97M-V": -0.34}, "agreement": "The slab's 4 methods with dispersion agree on the sign, and span 0.16 eV, or 40% of r²SCAN+rVV10's value. RPBE, without dispersion, has the same sign as r²SCAN+rVV10.", "zero_point_term_to_add_eV": {"r²SCAN+rVV10": -0.1}}, {"quantity": "reaction energy before anything leaves", "definition": "The energy of the path's end less that of the reactants apart.", "eV": {"r²SCAN+rVV10": -0.44, "CCSD(T) on a cluster": -0.44, "HSE06-D3(BJ)": -0.57, "rev-vdW-DF2": -0.48, "RPBE": -0.12, "ωB97M-V": -0.42}, "agreement": "The slab's 4 methods with dispersion agree on the sign, and span 0.15 eV, or 34% of r²SCAN+rVV10's value. RPBE, without dispersion, has the same sign as r²SCAN+rVV10.", "zero_point_term_to_add_eV": {"r²SCAN+rVV10": -0.06}}, {"quantity": "desorption energy of what leaves", "definition": "The energy of the products apart less that of the path's end. It includes the surface's relaxation afterwards, and no barrier to it was searched for.", "eV": {"r²SCAN+rVV10": 0.04, "CCSD(T) on a cluster": 0.07, "HSE06-D3(BJ)": 0.07, "rev-vdW-DF2": 0.04, "RPBE": -0.07, "ωB97M-V": 0.07}, "agreement": "The slab's 4 methods with dispersion agree on the sign, and span 0.03 eV. RPBE, without dispersion, has the opposite sign to r²SCAN+rVV10.", "zero_point_term_to_add_eV": {"r²SCAN+rVV10": -0.04}}], "rate_constants": {"about": "log₁₀ of rates in s⁻¹ over one saddle at one site, by harmonic transition-state theory. Each takes its method's energies, and r²SCAN+rVV10's quantum vibrations of the atoms that the zero-point terms cover, with those under 50 cm⁻¹ raised to that. The spread is that of the methods with dispersion. It isn't the whole error, since tunnelling, other paths, anharmonic motion and the other atoms' entropy are left out. None is given where a barrier is too low for the theory, or from a molecule that the method binds by under 3kT. They haven't been checked against measurements, and aren't rates of growth or etching.", "tables": [{"of": "From the gas over the saddle. It's for a free site and an ideal gas at 1 Torr, and holds while adsorbed molecules mostly desorb again. None is given where they would mostly fill the site.", "rates": [{"celsius": 400, "log10_per_second": {"r²SCAN+rVV10": -10.9, "CCSD(T) on a cluster": -13.5, "HSE06-D3(BJ)": -10.6, "rev-vdW-DF2": -9.8, "RPBE": -12.8, "ωB97M-V": -13.7}, "spread_in_decades": 3.9}, {"celsius": 600, "log10_per_second": {"r²SCAN+rVV10": -7.7, "CCSD(T) on a cluster": -9.6, "HSE06-D3(BJ)": -7.4, "rev-vdW-DF2": -6.8, "RPBE": -9.1, "ωB97M-V": -9.8}, "spread_in_decades": 3.0}, {"celsius": 800, "log10_per_second": {"r²SCAN+rVV10": -5.6, "CCSD(T) on a cluster": -7.2, "HSE06-D3(BJ)": -5.3, "rev-vdW-DF2": -4.9, "RPBE": -6.7, "ωB97M-V": -7.3}, "spread_in_decades": 2.4}, {"celsius": 1000, "log10_per_second": {"r²SCAN+rVV10": -4.1, "CCSD(T) on a cluster": -5.4, "HSE06-D3(BJ)": -3.9, "rev-vdW-DF2": -3.5, "RPBE": -5.1, "ωB97M-V": -5.6}, "spread_in_decades": 2.1}]}, {"of": "From the path's start over the saddle. The molecule can desorb instead, so this doesn't rank gases by how readily they react.", "rates": [{"celsius": 400, "log10_per_second": {"r²SCAN+rVV10": -3.3, "CCSD(T) on a cluster": -6.4, "HSE06-D3(BJ)": -3.9, "rev-vdW-DF2": -2.2, "RPBE": null, "ωB97M-V": -6.7}, "spread_in_decades": 4.5}, {"celsius": 600, "log10_per_second": {"r²SCAN+rVV10": null, "CCSD(T) on a cluster": -2.2, "HSE06-D3(BJ)": -0.3, "rev-vdW-DF2": null, "RPBE": null, "ωB97M-V": -2.5}}, {"celsius": 800, "log10_per_second": {"r²SCAN+rVV10": null, "CCSD(T) on a cluster": 0.4, "HSE06-D3(BJ)": 2.0, "rev-vdW-DF2": null, "RPBE": null, "ωB97M-V": 0.2}}, {"celsius": 1000, "log10_per_second": {"r²SCAN+rVV10": null, "CCSD(T) on a cluster": null, "HSE06-D3(BJ)": 3.6, "rev-vdW-DF2": null, "RPBE": null, "ωB97M-V": null}}]}]}, "states": {"about": "All of these are r²SCAN+rVV10's, unless a key names another method. An atom's number is its place in the cell, and a bonded neighbour is any atom within about 1.3 times the sum of the covalent radii, which at a saddle can be a mere contact. Energies count from the surface before the step, with any arriving gas far away. An imaginary wavenumber is from DFT's curvature along a direction that the optimiser's model gave, so its size is a lower limit. Stiff vibrations are the harmonic ones above 1300 cm⁻¹, of the atoms around the reacting bonds alone. Bader's charges are left out where their basins were doubtful, and on a slab with covalent bonds between like atoms, where their signs can mislead. Löwdin's are on another scale, and are too positive by the electrons that their orbitals miss, as their mean shows. A slab's gap and edges are those of the whole thin slab at its k-points, surface states and underside included, so they aren't the material's own. Those points omit Γ, so they can overstate even the slab's gap, and serve only to compare states. Where a molecule has no bound empty level, its LUMO is a state of its box. The dipole is the whole cell's, and is positive where its positive end is on top.", "in_order": [{"state": "the surface before the step", "is": "a minimum", "lengths_Å": {"Si23–H295": 1.49}, "stiff_vibrations_per_cm": [2156], "bonded_neighbours_Å": {"Si23": "H295 1.49, Si55 2.38, Si54 2.40, Si27 2.50", "H295": "Si23 1.49"}, "loewdin_charges_e": {"Si23": 0.17, "H295": -0.04, "mean of all atoms": 0.04}, "gap_eV": {"r²SCAN+rVV10": 1.42, "HSE06-D3(BJ)": 1.85}, "band_edges_from_the_vacuum_eV": {"r²SCAN+rVV10": {"highest_filled": -5.29, "lowest_empty": -3.87}, "HSE06-D3(BJ)": {"highest_filled": -5.52, "lowest_empty": -3.67}}, "dipole_e_Å": 0.47}, {"state": "the arriving gas", "is": "a molecule of AsH₃", "lengths_Å": {"As297–H298": 1.52}, "stiff_vibrations_per_cm": [2189, 2204, 2204], "bonded_neighbours_Å": {"As297": "H300 1.52, H299 1.52, H298 1.52", "H298": "As297 1.52"}, "loewdin_charges_e": {"As297": 0.09, "H298": 0.03, "mean of all atoms": 0.04}, "homo_lumo_gap_eV": {"r²SCAN+rVV10": 6.79, "HSE06-D3(BJ)": 6.85}}, {"state": "the path's start", "is": "a minimum", "energy_eV": -0.25, "lengths_Å": {"As297–Si23": 3.9, "H298–H295": 3.23, "As297–H298": 1.52, "Si23–H295": 1.49}, "stiff_vibrations_per_cm": [2146, 2181, 2200, 2203], "bonded_neighbours_Å": {"Si23": "H295 1.49, Si55 2.38, Si54 2.40, Si27 2.50", "H295": "Si23 1.49", "As297": "H299 1.52, H298 1.52, H300 1.52", "H298": "As297 1.52"}, "loewdin_charges_e": {"Si23": 0.17, "H295": -0.06, "As297": 0.08, "H298": 0.03, "mean of all atoms": 0.04}, "gap_eV": {"r²SCAN+rVV10": 1.42, "HSE06-D3(BJ)": 1.85}, "dipole_e_Å": 0.54}, {"state": "the saddle", "is": "a saddle", "energy_eV": 1.85, "lengths_Å": {"As297–Si23": 2.82, "H298–H295": 0.95, "As297–H298": 1.82, "Si23–H295": 1.81}, "angles_deg": {"H298–As297–Si23": 62, "H295–Si23–As297": 55, "As297–H298–H295": 109, "Si23–H295–H298": 131}, "imaginary_wavenumber_per_cm": 927, "stiff_vibrations_per_cm": [1761, 2006, 2198], "bonded_neighbours_Å": {"Si23": "H295 1.81, Si54 2.41, Si55 2.42, Si27 2.49, As297 2.82", "H295": "H298 0.95, Si23 1.81", "As297": "H299 1.52, H300 1.55, H298 1.82, Si23 2.82", "H298": "H295 0.95, As297 1.82"}, "loewdin_charges_e": {"Si23": 0.15, "H295": -0.04, "As297": 0.04, "H298": 0.08, "mean of all atoms": 0.04}, "gap_eV": {"r²SCAN+rVV10": 1.42, "HSE06-D3(BJ)": 1.85}, "dipole_e_Å": 0.47}, {"state": "the path's end", "is": "a minimum", "energy_eV": -0.44, "lengths_Å": {"As297–Si23": 2.39, "H298–H295": 0.74, "As297–H298": 3.51, "Si23–H295": 4.24}, "stiff_vibrations_per_cm": [2147, 2163, 4388], "bonded_neighbours_Å": {"Si23": "As297 2.39, Si55 2.39, Si54 2.40, Si27 2.52", "H295": "H298 0.74", "As297": "H300 1.52, H299 1.52, Si23 2.39", "H298": "H295 0.74"}, "loewdin_charges_e": {"Si23": 0.14, "H295": 0.02, "As297": 0.02, "H298": 0.05, "mean of all atoms": 0.04}, "gap_eV": {"r²SCAN+rVV10": 1.42, "HSE06-D3(BJ)": 1.86}, "dipole_e_Å": 0.47}, {"state": "the surface after the step", "is": "a minimum", "lengths_Å": {"As297–Si23": 2.38}, "stiff_vibrations_per_cm": [2151, 2167], "bonded_neighbours_Å": {"Si23": "As297 2.38, Si55 2.39, Si54 2.40, Si27 2.51", "As297": "H300 1.52, H299 1.52, Si23 2.38"}, "loewdin_charges_e": {"Si23": 0.14, "As297": 0.02, "mean of all atoms": 0.04}, "gap_eV": {"r²SCAN+rVV10": 1.42, "HSE06-D3(BJ)": 1.85}, "band_edges_from_the_vacuum_eV": {"r²SCAN+rVV10": {"highest_filled": -5.29, "lowest_empty": -3.87}, "HSE06-D3(BJ)": {"highest_filled": -5.53, "lowest_empty": -3.67}}, "dipole_e_Å": 0.46}, {"state": "the leaving gas", "is": "a molecule of H₂", "lengths_Å": {"H298–H295": 0.74}, "stiff_vibrations_per_cm": [4428], "bonded_neighbours_Å": {"H295": "H298 0.74", "H298": "H295 0.74"}, "loewdin_charges_e": {"H295": 0.04, "H298": 0.04, "mean of all atoms": 0.04}, "homo_lumo_gap_eV": {"r²SCAN+rVV10": 10.91, "HSE06-D3(BJ)": 11.48}}]}, "structures": {"about": "Positions in Å of the reacting groups and the atoms that hold them, with the vacuum along +z. The slab is periodic in its plane, so two bonded atoms may be printed a cell apart. The minima and saddles are r²SCAN+rVV10's.", "the path's start": "Si23 7.72 10.64 13.73; Si27 7.75 13.13 13.57; Si54 5.76 9.88 12.57; Si55 9.61 9.85 12.52; H295 7.74 10.15 15.14; As297 5.93 12.31 16.77; H298 7.30 12.41 17.41; H299 5.68 10.94 17.38; H300 5.26 13.02 17.93", "the saddle": "Si23 7.69 10.68 13.78; Si27 7.76 13.16 13.55; Si54 5.77 9.87 12.56; Si55 9.59 9.85 12.54; H295 8.61 10.43 15.31; As297 6.56 10.62 16.36; H298 8.38 10.61 16.22; H299 6.77 9.12 16.32; H300 5.36 10.49 17.33", "the path's end": "Si23 7.70 10.62 13.75; Si27 7.75 13.13 13.57; Si54 5.76 9.88 12.55; Si55 9.61 9.85 12.52; H295 10.20 12.43 16.65; As297 7.82 9.76 15.97; H298 9.69 12.48 17.18; H299 7.44 8.37 15.48; H300 6.37 10.11 16.25"}, "notes_on_the_results": {"doubts": ["Another proposed path, which might be lower, came to nothing in DFT. It reacted in another way first."]}, "run_times": ["relaxations with the learned potential PET-MAD and D3(BJ) (296 atoms): 41 s on 8 vCPUs (AMD EPYC).", "search for the step's paths with the learned potential PET-MAD and D3(BJ) (300 atoms): 8,902 s on 16 vCPUs (AMD EPYC).", "r²SCAN+rVV10 relaxation in our DFT code, with the learned potential PET-MAD choosing the steps, 5 runs (296 to 300 atoms): 129 to 549 s each on 16 vCPUs (AMD EPYC, Intel Xeon).", "a run of our DFT code that needed more memory, 10 runs (296 to 300 atoms): 168 to 343 s each on 16 vCPUs (AMD EPYC, Intel Xeon).", "r²SCAN+rVV10 single point in our DFT code, with a search for lower electronic states, 8 runs (296 to 300 atoms): 204 to 526 s each on 32 vCPUs (AMD EPYC, Intel Xeon).", "r²SCAN+rVV10 relaxation of a molecule in our DFT code, with the learned potential PET-MAD choosing the steps, 2 runs (2 to 4 atoms): 14 to 27 s each on 8 vCPUs (AMD EPYC).", "r²SCAN+rVV10 single point of a molecule in our DFT code, with a search for lower electronic states, 2 runs (2 to 4 atoms): 15 to 35 s each on 8 vCPUs (AMD EPYC).", "r²SCAN+rVV10 search for saddles and their ends in our DFT code, with the learned potential PET-MAD choosing the steps (300 atoms): 7,781 s on 16 vCPUs (AMD EPYC).", "rev-vdW-DF2 single point of a molecule in our DFT code, with a search for lower electronic states, 2 runs (2 to 4 atoms): 11 to 24 s each on 8 vCPUs (AMD EPYC, Intel Xeon).", "RPBE single point of a molecule in our DFT code, with a search for lower electronic states, 2 runs (2 to 4 atoms): 7 to 12 s each on 8 vCPUs (AMD EPYC, Intel Xeon).", "HSE06-D3(BJ) single point of a molecule in our DFT code, with a search for lower electronic states, 2 runs (2 to 4 atoms): 10 to 12 s each on 8 vCPUs (AMD EPYC, Intel Xeon).", "ωB97M-V single point of a molecule in our DFT code, with a search for lower electronic states, 2 runs (2 to 4 atoms): 36 to 42 s each on 8 vCPUs (AMD EPYC, Intel Xeon).", "rev-vdW-DF2 single point in our DFT code, with a search for lower electronic states (296 atoms): 148 s on 32 vCPUs (AMD EPYC).", "RPBE single point in our DFT code, with a search for lower electronic states (296 atoms): 235 s on 16 vCPUs (AMD EPYC).", "HSE06-D3(BJ) single point in our DFT code, with a search for lower electronic states (296 atoms): 47 s on one H200.", "ωB97M-V single point in our DFT code, with a search for lower electronic states (296 atoms): 210 s on one H200.", "rev-vdW-DF2 single points on 4 structures in our DFT code, with a search for lower electronic states (300 atoms): 728 s on 32 vCPUs (AMD EPYC).", "RPBE single points on 4 structures in our DFT code, with a search for lower electronic states (300 atoms): 1,037 s on 16 vCPUs (AMD EPYC).", "HSE06-D3(BJ) single points on 4 structures in our DFT code, with a search for lower electronic states (300 atoms): 190 s on one H200.", "ωB97M-V single points on 4 structures in our DFT code, with a search for lower electronic states (300 atoms): 935 s on one H200.", "r²SCAN+rVV10 force constants by finite differences in our DFT code, 5 runs (296 to 300 atoms): 1,443 to 3,948 s each on 16 vCPUs (AMD EPYC, Intel Xeon).", "r²SCAN+rVV10 force constants by finite differences in our DFT code, 2 runs (2 to 4 atoms): 38 to 46 s each on 8 vCPUs (AMD EPYC, Intel Xeon).", "single points of a molecule or a capped cluster in HSE06-D3(BJ), ωB97M-V, r²SCAN+rVV10, in a triple-zeta basis, in our DFT code, 7 runs (2 to 18 atoms): 3 to 20 s each on 8 vCPUs (AMD EPYC).", "CCSD(T) of a molecule or a capped cluster in a triple-zeta basis, with MP2 in a quadruple-zeta one, in our DFT code, 3 runs (2 to 14 atoms): 5 to 48 s each on 8 vCPUs (AMD EPYC).", "CCSD(T) of a molecule or a capped cluster in a triple-zeta basis, with MP2 in a quadruple-zeta one, in our DFT code, 4 runs (16 to 18 atoms): 54 to 105 s each on 16 vCPUs (AMD EPYC, Intel Xeon)."]}